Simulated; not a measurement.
{"fragment": "cyclo[CH(SiH2)CHCHCHCH]", "formula": "SiC5H7", "face": "CoSi(100)", "about": "Part of a network of reactions for the thermal atomic layer deposition of CoSi on itself. The slab was cut from the crystal at rev-vdW-DF2's lattice (a = 4.419 Å), and is 7.5 Å thick, with its lowest 50% of atoms held and Co and Si outermost. In rev-vdW-DF2 it had the lowest surface energy, by only 1 to 3%, of 29 endings of 6 low-index faces that aren't polar, each in its smallest cell, at chemical potentials midway between those of the film's equilibria with its two neighbouring solids. In rev-vdW-DF2's tests of this slab with Cl, CO and an adatom, a finer k-mesh than the energies' moved an energy of adsorption by up to 0.008 eV (0.5%), a wider cell (where the site was the same) by 0.005 eV (0.3%), and more held layers by 0.01 eV (0.7%), where the percentages are of those energies' mean size. The clean slab has no moment in rev-vdW-DF2, but r²SCAN+rVV10 has a magnetic state that is 20 meV an atom lower, which isn't used.", "method": "Plane-wave PAW DFT. rev-vdW-DF2 made the structures and vibrations, from starts that learned potentials proposed, and r²SCAN+rVV10, optB88-vdW and RPBE are single points on those structures. optB88-vdW is close kin to rev-vdW-DF2, so their agreement shows little, and RPBE has no dispersion, so it binds large fragments too weakly. A star marks what is adsorbed. Each fragment is alone in its cell on a clean face, where a film that grows is crowded and rough. Energies are electronic, with no zero-point energy unless they say so. The slab is Co48Si48, with its lowest 48 atoms held, in a cell of 1.17 nm² by 25 Å, with a dipole correction. Its k-mesh is 2×2 shifted for structures and 3×3 for energies, which are extrapolated from a Gaussian smearing of 0.2 eV. Each energy had a search for lower electronic states. rev-vdW-DF2's also tested for a magnet, and the other methods have spin only where it found one. Free molecules and solids were relaxed in rev-vdW-DF2 too, in cells and meshes of their own, and each method has one cutoff for them and the slab. Atoms count as bonded within 1.22 times the sum of their covalent radii plus 0.1 Å, and hollows of different stacking aren't told apart. Wavenumbers are with the slab held still, so by the reduced mass the stretch of a bond to one of its atoms is too low, by up to about half where that atom is much the lighter.", "search": "The learned potential PET-MAD relaxed 112 starts, which were made by docking it at random sites. It then tried 96 changes to the lowest. Another learned potential relaxed 144 more starts. DFT relaxed 5 of the proposed structures.", "known_errors": ["Against 9 binding energies of H, O and small molecules on Ru, Rh and Ir, derived from measurements, the mean absolute error was 0.33 eV (29% of the mean size) in rev-vdW-DF2, 0.49 (43%) in r²SCAN+rVV10, 0.33 (29%) in optB88-vdW and 0.29 (25%) in RPBE. In rev-vdW-DF2, all of them were too strong. RPBE's error is mostly that of NH₃ and two alkanes, which it binds too weakly or not at all. In rev-vdW-DF2, 7 differences between them of over 0.2 eV (0.61 on average) were 25% off, and 100% had the right sign. So rev-vdW-DF2 missed our pass mark (0.2 eV and 25%, with differences under 50% off and 85% right in sign). Trends between faces are barely tested. No measured case had a halogen, a precursor or a large ligand, or was on Mo or a compound.", "A random 75 early fragments were searched again, about three times as hard and from another seed. In rev-vdW-DF2 that found a state over 0.1 eV lower (3% of a mean formation energy) in 6 of them, by at most 0.8 eV. The larger ones among them had had about 50 to 65 starts on PET-MAD, where later ones have 112."], "first_starts_that_became_something_else_on_PET-MAD": {"[CH]1[CH][CH]2[SiH2][CH]2[CH]1*": 6, "cyclo[CCHCH(SiH2)CHCH]* + H*": 5, "(Cp)* + SiH* + H*": 1, "(Cp)* + SiH2*": 1, "others": 1}, "formation_energy_eV": {"reaction": "SiH4(g) + 5 CH4(g) → cyclo[CH(SiH2)CHCHCHCH]* + 8.5 H2(g)", "rev-vdW-DF2": 3.38, "r²SCAN+rVV10": 3.81, "optB88-vdW": 3.65, "RPBE": 5.62, "range": "2.24 eV, 54% of their mean size (0.43 eV without RPBE)", "signs": "agree"}, "in_rev-vdW-DF2": {"bonded": "Si to 2 Co and 3 Si; H to 1 Co; C to 1 Co (×3); C to 1 Si", "bonds_to_the_slab_Å": {"Si1–Co(s)": [2.27, 2.37], "Si1–Si(s)": [2.68, 2.77, 2.92], "H3–Co(s)": [1.57], "C6–Co(s)": [2.21], "C8–Co(s)": [2.02], "C10–Co(s)": [2.14], "C12–Si(s)": [1.95]}, "own_bonds_Å": {"Si1–H2": 1.5, "Si1–H3": 1.77, "Si1–C4": 1.9, "C4–C6": 1.52, "C6–C8": 1.42, "C8–C10": 1.43, "C4–C12": 1.55, "C10–C12": 1.51}, "bader_charge_e": -0.59, "bader_charges_e": {"Si1": 1.8, "C4": -0.61, "C6": -0.11, "C8": -0.11, "C10": -0.14, "C12": -0.55}, "work_function_eV": {"clean": 4.79, "with_it": 4.25}, "d_band_centre_of_the_bonded_atoms_when_clean_eV": -1.15, "largest_move_of_a_slab_atom_Å": 0.31, "poses_and_their_eV_above_it_on_the_structures_mesh": [["Si to 2 Co and 3 Si; H to 1 Co; C to 1 Co (×3); C to 1 Si", 0.0], ["Si to 2 Co and 3 Si; H to 1 Co; C to 1 Si; C to 1 Co (×3)", 0.02], ["Si to 2 Co and 3 Si; H to 1 Co; C to 1 Co (×2)", 0.25], ["Si to 2 Co and 2 Si; H to 1 Co; C to 1 Co (×3); C to 1 Si", 0.31]], "structure_Å": "Si1 0.00 0.00 1.43; H2 1.23 0.34 2.22; H3 0.01 -1.76 1.59; C4 -1.57 0.39 2.42; H5 -1.39 0.29 3.51; C6 -2.19 1.74 2.13; H7 -1.65 2.67 2.31; C8 -3.60 1.63 2.20; H9 -4.30 2.40 2.51; C10 -3.91 0.27 1.87; H11 -4.91 -0.15 1.96; C12 -2.67 -0.59 1.95; H13 -2.76 -1.52 2.54; Co(s) -0.64 0.68 -0.75; Si(s) 1.54 -0.20 -0.76; Si(s) -2.23 -0.93 0.08; Si(s) 0.96 2.36 0.01; Co(s) 0.04 -1.78 0.02; Co(s) -3.26 1.46 0.21"}, "run_times": ["a search for a fragment's poses with the learned potential PET-MAD (109 atoms): 886 s on 16 vCPUs (AMD EPYC).", "relaxations with a learned potential, and not DFT (109 atoms): 28 s on one shared H100.", "rev-vdW-DF2 relaxation of a slab, 6 runs (96 to 109 atoms): 26 to 222 s each on 16 vCPUs (AMD EPYC, Intel Xeon).", "rev-vdW-DF2 single point on a slab, with a search for lower electronic states, 3 runs (96 to 109 atoms): 18 to 747 s each on 16 vCPUs (AMD EPYC).", "r²SCAN+rVV10 single point on a slab, with a search for lower electronic states, 2 runs (96 to 109 atoms): 173 to 230 s each on 16 vCPUs (AMD EPYC).", "optB88-vdW single point on a slab, with a search for lower electronic states, 2 runs (96 to 109 atoms): 42 to 73 s each on 16 vCPUs (AMD EPYC).", "RPBE single point on a slab, with a search for lower electronic states, 2 runs (96 to 109 atoms): 36 to 88 s each on 16 vCPUs (AMD EPYC).", "rev-vdW-DF2 force constants of an adsorbate by finite differences in the DFT code, 3 runs (109 atoms): 513 to 688 s each on 16 vCPUs (AMD EPYC)."]}